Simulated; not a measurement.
{"formula": "Y3BC3", "space_group": "P4/mmm", "property": "band gap", "method": {"name": "HSE06, without phonons or spin–orbit coupling", "program": "dft", "known_error": "In our tests HSE06 closed several narrow gaps, of up to 0.3 eV, and an optical one of 0.75 eV. A zero can also be false where the real crystal has a lower symmetry."}, "values": {"band_gap_eV": 0.0}, "structure": {"cell": {"a": 3.629, "c": 8.112}, "sites": [["Y", "1a", 0, 0, 0], ["Y", "2h", 0.5, 0.5, 0.2892], ["B", "1b", 0, 0, 0.5], ["C", "1c", 0.5, 0.5, 0], ["C", "2g", 0, 0, 0.3197]], "relaxed_in": "r²SCAN", "starting_structure": "a calculated one, made by putting other elements into a structure from the Materials Project or the Crystallography Open Database and relaxing it with the learned potential PET-OMat"}, "ground_state": {"method": "r²SCAN", "program": "dft", "energy_above_hull_meV_per_atom": 10, "band_gap_eV": 0.0, "magnetic_order": "none"}, "notes_on_the_results": {"notes": ["The valence and conduction bands overlap, by at least 0.38 eV.", "The remaining notes are on the crystal's structure and ground state.", "The crystal lies 10 meV per atom above another structure of this formula, one built by analogy with a form of Lu₃BC₃, in space group Cmcm."]}, "run_times": {"this_property": ["HSE06 single point with band energies (7 atoms, 128 k-points, bands at 2 k-points): 24 s on 16 vCPUs (Intel Xeon)."]}}